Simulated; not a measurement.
{"formula": "Rb3Hg2F9", "space_group": "P-3m1", "property": "band gap", "method": {"name": "HSE06, without phonons or spin–orbit coupling, but for the values that name the coupling", "program": "dft", "known_error": "We have no test on such magnets, and in our tests on 44 magnetic insulators of 3d metals HSE06 missed the measured gap by 0.7 eV on average."}, "notes": ["Whether the gap is direct is judged in the zone of the magnetic cell, which is twice as large as the crystal's primitive cell and folds its bands.", "That is with the moments along c, and is only an estimate, since a magnet's band edges may be other states in the two methods.", "The remaining notes are on the crystal's structure and ground state.", "r²SCAN can choose the wrong magnetic order, or give one to a crystal that really has none."], "caution": "The crystal's structure or ground state is in some doubt; see the notes after the results.", "values": {"band_gap_eV": 0.47, "gap_type": "direct", "least_direct_gap_eV": 0.47, "band_gap_with_spin_orbit_eV": 0.47, "sizes_of_the_largest_moments_within_atomic_spheres_μB": {"Hg": 0.28, "F": 0.23}}, "structure": {"cell": {"a": 6.165, "c": 7.827}, "sites": [["Rb", "1a", 0, 0, 0], ["Rb", "2d", "1/3", "2/3", 0.3697], ["Hg", "2d", "1/3", "2/3", 0.8349], ["F", "3e", 0.5, 0, 0], ["F", "6i", 0.1682, 0.8318, 0.6862]], "relaxed_in": "r²SCAN", "starting_structure": "a calculated one from the Alexandria database"}, "ground_state": {"method": "r²SCAN", "program": "dft", "energy_above_hull_meV_per_atom": 46, "band_gap_eV": 0.19, "band_gap_with_spin_orbit_eV": 0.19, "magnetic_order": "antiferromagnetic", "kind_of_order_is_decided_in_this_method": false}, "notes_on_the_results": {"notes": ["Spin–orbit coupling doesn't change the gap in r²SCAN on this structure, and so is taken not to change HSE06's.", "The coupling changes the ground state's gap by at most a third, and on average narrows its direct gaps by under a third of the least one, so the bands are taken not to be inverted by it.", "The remaining notes are on the crystal's structure and ground state.", "The magnetic order is undecided, since the states that were compared may fill their orbitals differently.", "In its magnetic order, a distortion strains the crystal by up to 1.8% and shifts atoms by up to 0.04 Å, which is averaged out in the structure that is given."]}, "run_times": {"this_property": ["HSE06 single point with band energies, 2 runs (28 atoms, 18 k-points, spin-polarised): 1.7 min (bands at 5 k-points) and 2.1 min (bands at 8 k-points) on 16 vCPUs (Intel Xeon)."]}}